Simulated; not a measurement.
{"formula": "Ga2O3", "crystal": "β-Ga2O3", "space_group": "C2/m", "property": "how much a point defect lowers the lattice thermal conductivity", "of": {"defect": "W on Ga's site", "site": "4i (0.3412, 0, 0.1853)", "charge": 3, "unpaired_electrons": 0, "guest's_distance_from_that_site_in_r²SCAN_Å": 0.04, "masses_amu": {"W": 183.8, "Ga": 69.7}, "1e20_per_cm3_as_percent_of_the_atoms": 0.11}, "series": ["Defects on Ga's site in β-Ga2O3, at a charge of +3, as scatterers of heat", "W on Ga's site in β-Ga2O3, at each charge, as a scatterer of heat", "W on Ga's site in different crystals, at a charge of +3, as a scatterer of heat"], "method": {"programs": "VASP 6.6.1 for the forces, phono3py 4.13 for three-phonon scattering and the Boltzmann equation, FourPhonon 1.3 for four-phonon scattering, and our own scripts for the sum over the three lowest branches, isotope scattering (by Tamura's formula), relaxations, force constants and T-matrix", "steps": ["The defect's spin and starting structure were taken from a separate search of ours in VASP, among several structures. By that search's energies in r²SCAN, set against HSE06's band edges, this is its stable charge for Fermi levels from 0 to 1.87 eV above the valence-band top, in a gap of 4.2 eV.", "It was relaxed in r²SCAN in supercells of 90 and 160 sites, and from r²SCAN's structure in HSE06 and in PBEsol in 90, each at that method's own lattice constants, in a uniform background charge. Its distances and stretching constants are given for the large supercell in r²SCAN, and for the small one in the other two.", "In each of those, force constants were calculated for the guest and its first neighbours, and for any far-moved or spin-bearing atoms and their neighbours, by moves of ±0.02 Å, with symmetry used for equivalent atoms. In r²SCAN's small supercell that was done for the nearest 16 atoms, out to about the second neighbours, and every method takes the outer ones' part from there. In r²SCAN's large supercell it was also done for 4 atoms at the ends of the bonds beyond those that the strain weakens most, and every method takes their part from there. HSE06 and PBEsol take the change from the small supercell to the large one from r²SCAN. Further out, to about 9 Å, the change in the force constants comes from the defect's strain and the pure crystal's third-order constants.", "Each phonon's rate of scattering is the T-matrix's, which holds to all orders for one defect in an endless crystal (after Mingo and others, 2010). It's averaged over the defect's orientations, multiplied by the concentration, and added to the phonon's other rates. A rate that is given for a frequency is a weighted mean over the phonons within about 12% of it, each scaled to it as the fourth power (or within about 20% and as the square, for the pure crystal's). So near a sharp resonance it can be far from the rate at that very frequency. Mass and bonds interfere, so their separate parts don't add up to the whole. A resonance here is a frequency at which one scattering channel's phase shift rises through an odd multiple of π/2, where that channel scatters as strongly as it can. It may be sharp or very broad, and is counted only if the shift goes on by at least 0.1π before it falls back. The shifts are found with the crystal's spectrum smoothed over about 0.2% of its highest frequency, so a resonance that needs a sharper feature of that spectrum, such as a flat band's edge, isn't counted. In 200 tests on coarser grids of frequencies and wavevectors, 96% gave the same result within 3%. In the others the lowest resonance moved by up to 60%, or was found on only one grid.", "The pure crystal was relaxed in each method, at 0 K and with no thermal expansion. HSE06's was relaxed in r²SCAN with the hybrid's change in the forces and stress added, as found in a supercell of 90 atoms.", "Its harmonic force constants come from moving each atom by ±0.02 Å, in r²SCAN in a supercell of 160 atoms. HSE06's and PBEsol's are those, plus the method's own difference from r²SCAN in 90 atoms. Each supercell has one k-point, away from Γ, and a cutoff of 420 eV. The dipoles' long-range part has VASP's Born charges in PBEsol, and the electronic permittivity in r²SCAN from our DFT code. It's multiplied by 1.05 in HSE06 and 0.91 in PBEsol, as fitted to their distant force constants.", "Its third- and fourth-order constants were fitted to the forces in small, randomly shaken supercells, in r²SCAN and in PBEsol. HSE06 has no fit of its own. It takes r²SCAN's, with the third order multiplied by 0.99, the ratio of the two methods' cubic forces in one shaken supercell.", "The conductivity is the lattice's alone, with three-phonon, four-phonon and natural isotope scattering, and is a mean over directions unless one is named. Relaxation times were summed over a mesh of 2,990 wavevectors, except in the three lowest branches, which our own script summed over 6,000 distinct ones that crowd towards Γ. There the three- and four-phonon rates are interpolated, with the three-phonon ones near Γ calculated on meshes two and four times as fine. For longer waves than were calculated, both are taken to fall as the square of the frequency. What the full solution of the Boltzmann equation adds to the relaxation times' result was taken from a mesh of 126 wavevectors, and the tunnelling between branches was added."], "known_error": "This method missed our pass mark against measurements at 300 K. For 11 impurities that give few free carriers, r²SCAN's added thermal resistivity is typically off by a factor of 1.6, either way, where the mark was 1.5. The worst three are off by 2.5 to 3, and the conductivity itself typically by 22%. Of 21 pairs of their samples that differ clearly, 15 are in the right order. A twelfth impurity gave no result. No oxide is in that check. It's much worse for dopants that give free carriers. For five in Si, 3C-SiC and GaN, the measured added resistivity is typically four times r²SCAN's, and can be far more, probably because the carriers' own scattering is left out. So these values aren't those of a crystal with that many free carriers. The change in the force constants is cut off beyond the nearest atoms, in every method alike. Against r²SCAN's own forces for a frozen sound wave, on ten dopants, that put the bonds' part of the scattering off by about 10% in the middle of the acoustic band, and by a typical factor of 1.5 (2.7 at worst) at the lowest frequencies tested, either way. Against published calculations of 12 defects, r²SCAN's added resistivity is within 40% for nine. For three shallow dopants it's about two to four times smaller than theirs, which we haven't explained."}, "results": {"r²SCAN": {"mean_conductivity_at_300_K_without_free_carriers_W_per_m_K": {"pure": 19.0, "1e17 per cm³": 19.0, "1e18 per cm³": 18.8, "1e19 per cm³": 17.1, "1e20 per cm³": 11.3, "1e21 per cm³": 5.0}, "defects_per_cm3_that_lower_it_by": {"a tenth": 1e+19, "half": 1.7e+20}, "with_1e20_defects_per_cm3": {"fall_at_300_K_percent": 41, "added_thermal_resistivity_at_300_K_m_K_per_kW": 36, "conductivity_at_300_K_with_part_of_the_scattering_W_per_m_K": {"the change of mass alone": 16.2, "the change of the bonds alone": 12.0}, "other_conductivities_W_per_m_K": {"along a, at 300 K": {"pure": 14.1, "with_defects": 8.61}, "along b, at 300 K": {"pure": 24.5, "with_defects": 14.3}, "across a and b, at 300 K": {"pure": 18.6, "with_defects": 11.0}, "at 200 K": {"pure": 32.5, "with_defects": 15.6}, "at 400 K": {"pure": 13.6, "with_defects": 9.03}, "at 600 K": {"pure": 8.71, "with_defects": 6.54}, "with boundaries that limit free paths to 20 nm, at 300 K": {"pure": 6.17, "with_defects": 4.58}, "with boundaries that limit free paths to 100 nm, at 300 K": {"pure": 10.2, "with_defects": 6.32}, "with boundaries that limit free paths to 1000 nm, at 300 K": {"pure": 15.0, "with_defects": 8.32}}, "below_which_half_of_the_heat_is_carried_by_relaxation_times_at_300_K": {"frequency_THz": {"pure": 2.3}, "free_path_nm": {"pure": 79}}, "mean_scattering_rates_of_phonons_at_300_K_per_ns": {"1 THz": {"by_the_defects": 14, "by_their_mass_alone": 0.25, "by_their_bonds_alone": 13, "in_the_pure_crystal": 16}, "1.5 THz": {"by_the_defects": 180, "by_their_mass_alone": 1.7, "by_their_bonds_alone": 120, "in_the_pure_crystal": 36}, "2 THz": {"by_the_defects": 230, "by_their_mass_alone": 9.6, "by_their_bonds_alone": 260, "in_the_pure_crystal": 63}, "3 THz": {"by_the_defects": 190, "by_their_mass_alone": 82, "by_their_bonds_alone": 180, "in_the_pure_crystal": 130}, "4 THz": {"by_the_defects": 130, "by_their_mass_alone": 53, "by_their_bonds_alone": 120, "in_the_pure_crystal": 210}, "6 THz": {"by_the_defects": 130, "by_their_mass_alone": 26, "by_their_bonds_alone": 120, "in_the_pure_crystal": 320}}}, "lowest_resonance": {"frequency_THz": 1.7}, "the_guest's_neighbours": [{"to": "2 O", "distance_Å": 1.85, "stretching_constant_eV_per_Å2": 19.2}, {"to": "1 O", "distance_Å": 1.92, "stretching_constant_eV_per_Å2": 11.2}, {"to": "1 O", "distance_Å": 1.94, "stretching_constant_eV_per_Å2": 10.2}, {"to": "2 O", "distance_Å": 2.02, "stretching_constant_eV_per_Å2": 4.8}], "Ga's_neighbours_in_the_pure_crystal": [{"to": "3 O", "distance_Å": 1.95, "stretching_constant_eV_per_Å2": 6.1}, {"to": "1 O", "distance_Å": 2.01, "stretching_constant_eV_per_Å2": 3.3}, {"to": "2 O", "distance_Å": 2.08, "stretching_constant_eV_per_Å2": 1.2}], "principal_stiffnesses_against_moving_that_atom_alone_eV_per_Å2": {"W": [34.5, 37.6, 43.7], "Ga in the pure crystal": [13.7, 18.4, 19.8]}}, "HSE06": {"mean_conductivity_at_300_K_without_free_carriers_W_per_m_K": {"pure": 16.4, "1e17 per cm³": 16.4, "1e18 per cm³": 16.2, "1e19 per cm³": 14.9, "1e20 per cm³": 9.91, "1e21 per cm³": 4.41}, "defects_per_cm3_that_lower_it_by": {"a tenth": 1.1e+19, "half": 1.8e+20}, "with_1e20_defects_per_cm3": {"fall_at_300_K_percent": 40, "added_thermal_resistivity_at_300_K_m_K_per_kW": 40, "conductivity_at_300_K_with_part_of_the_scattering_W_per_m_K": {"the change of mass alone": 14.2, "the change of the bonds alone": 10.5}, "other_conductivities_W_per_m_K": {"along a, at 300 K": {"pure": 12.1, "with_defects": 7.5}, "along b, at 300 K": {"pure": 20.9, "with_defects": 12.6}, "across a and b, at 300 K": {"pure": 16.3, "with_defects": 9.67}, "at 200 K": {"pure": 27.7, "with_defects": 13.5}, "at 400 K": {"pure": 11.8, "with_defects": 7.96}, "at 600 K": {"pure": 7.61, "with_defects": 5.82}, "with boundaries that limit free paths to 20 nm, at 300 K": {"pure": 5.65, "with_defects": 4.3}, "with boundaries that limit free paths to 100 nm, at 300 K": {"pure": 9.04, "with_defects": 5.81}, "with boundaries that limit free paths to 1000 nm, at 300 K": {"pure": 13.1, "with_defects": 7.46}}, "below_which_half_of_the_heat_is_carried_by_relaxation_times_at_300_K": {"frequency_THz": {"pure": 2.2}, "free_path_nm": {"pure": 74}}, "mean_scattering_rates_of_phonons_at_300_K_per_ns": {"1 THz": {"by_the_defects": 32, "by_their_mass_alone": 0.25, "by_their_bonds_alone": 30, "in_the_pure_crystal": 21}, "1.5 THz": {"by_the_defects": 340, "by_their_mass_alone": 1.7, "by_their_bonds_alone": 250, "in_the_pure_crystal": 47}, "2 THz": {"by_the_defects": 200, "by_their_mass_alone": 9.9, "by_their_bonds_alone": 250, "in_the_pure_crystal": 82}, "3 THz": {"by_the_defects": 180, "by_their_mass_alone": 89, "by_their_bonds_alone": 190, "in_the_pure_crystal": 160}, "4 THz": {"by_the_defects": 140, "by_their_mass_alone": 55, "by_their_bonds_alone": 130, "in_the_pure_crystal": 280}, "6 THz": {"by_the_defects": 130, "by_their_mass_alone": 27, "by_their_bonds_alone": 120, "in_the_pure_crystal": 380}}}, "lowest_resonance": {"frequency_THz": 1.6}, "the_guest's_neighbours": [{"to": "2 O", "distance_Å": 1.84, "stretching_constant_eV_per_Å2": 20.8}, {"to": "1 O", "distance_Å": 1.91, "stretching_constant_eV_per_Å2": 11.7}, {"to": "1 O", "distance_Å": 1.93, "stretching_constant_eV_per_Å2": 11.0}, {"to": "2 O", "distance_Å": 2.02, "stretching_constant_eV_per_Å2": 4.1}], "Ga's_neighbours_in_the_pure_crystal": [{"to": "2 O", "distance_Å": 1.94, "stretching_constant_eV_per_Å2": 5.8}, {"to": "1 O", "distance_Å": 1.94, "stretching_constant_eV_per_Å2": 5.4}, {"to": "1 O", "distance_Å": 2.01, "stretching_constant_eV_per_Å2": 3.1}, {"to": "2 O", "distance_Å": 2.08, "stretching_constant_eV_per_Å2": 0.8}], "principal_stiffnesses_against_moving_that_atom_alone_eV_per_Å2": {"W": [36.3, 39.4, 45.6], "Ga in the pure crystal": [13.3, 17.4, 19.4]}}, "PBEsol": {"mean_conductivity_at_300_K_without_free_carriers_W_per_m_K": {"pure": 17.2, "1e17 per cm³": 17.2, "1e18 per cm³": 17.0, "1e19 per cm³": 15.6, "1e20 per cm³": 10.5, "1e21 per cm³": 4.71}, "defects_per_cm3_that_lower_it_by": {"a tenth": 1.1e+19, "half": 1.9e+20}, "with_1e20_defects_per_cm3": {"fall_at_300_K_percent": 39, "added_thermal_resistivity_at_300_K_m_K_per_kW": 37, "conductivity_at_300_K_with_part_of_the_scattering_W_per_m_K": {"the change of mass alone": 14.7, "the change of the bonds alone": 11.1}, "other_conductivities_W_per_m_K": {"along a, at 300 K": {"pure": 12.5, "with_defects": 7.87}, "along b, at 300 K": {"pure": 22.4, "with_defects": 13.4}, "across a and b, at 300 K": {"pure": 16.8, "with_defects": 10.2}, "at 200 K": {"pure": 29.1, "with_defects": 14.5}, "at 400 K": {"pure": 12.3, "with_defects": 8.38}, "at 600 K": {"pure": 7.93, "with_defects": 6.07}, "with boundaries that limit free paths to 20 nm, at 300 K": {"pure": 5.83, "with_defects": 4.35}, "with boundaries that limit free paths to 100 nm, at 300 K": {"pure": 9.48, "with_defects": 5.98}, "with boundaries that limit free paths to 1000 nm, at 300 K": {"pure": 13.8, "with_defects": 7.89}}, "below_which_half_of_the_heat_is_carried_by_relaxation_times_at_300_K": {"frequency_THz": {"pure": 2.2}, "free_path_nm": {"pure": 72}}, "mean_scattering_rates_of_phonons_at_300_K_per_ns": {"1 THz": {"by_the_defects": 13, "by_their_mass_alone": 0.3, "by_their_bonds_alone": 12, "in_the_pure_crystal": 18}, "1.5 THz": {"by_the_defects": 160, "by_their_mass_alone": 2.1, "by_their_bonds_alone": 100, "in_the_pure_crystal": 40}, "2 THz": {"by_the_defects": 230, "by_their_mass_alone": 13, "by_their_bonds_alone": 240, "in_the_pure_crystal": 70}, "3 THz": {"by_the_defects": 160, "by_their_mass_alone": 75, "by_their_bonds_alone": 160, "in_the_pure_crystal": 140}, "4 THz": {"by_the_defects": 130, "by_their_mass_alone": 48, "by_their_bonds_alone": 120, "in_the_pure_crystal": 230}, "6 THz": {"by_the_defects": 140, "by_their_mass_alone": 22, "by_their_bonds_alone": 130, "in_the_pure_crystal": 350}}}, "lowest_resonance": {"frequency_THz": 1.7}, "the_guest's_neighbours": [{"to": "2 O", "distance_Å": 1.86, "stretching_constant_eV_per_Å2": 18.5}, {"to": "1 O", "distance_Å": 1.92, "stretching_constant_eV_per_Å2": 12.1}, {"to": "1 O", "distance_Å": 1.95, "stretching_constant_eV_per_Å2": 10.6}, {"to": "2 O", "distance_Å": 2.01, "stretching_constant_eV_per_Å2": 5.4}], "Ga's_neighbours_in_the_pure_crystal": [{"to": "3 O", "distance_Å": 1.95, "stretching_constant_eV_per_Å2": 5.7}, {"to": "1 O", "distance_Å": 2.02, "stretching_constant_eV_per_Å2": 3.2}, {"to": "2 O", "distance_Å": 2.08, "stretching_constant_eV_per_Å2": 1.2}], "principal_stiffnesses_against_moving_that_atom_alone_eV_per_Å2": {"W": [33.8, 36.9, 42.3], "Ga in the pure crystal": [12.6, 16.7, 18.4]}}}, "agreement": "At 300 K, 1e20 of these defects per cm³ lower the mean conductivity by 41% in r²SCAN, 40% in HSE06 and 39% in PBEsol. So the methods agree closely on the added resistivity, whose largest value is 1.11 times the smallest. Beside that of the Ga that it replaces, the guest's mean stiffness is 123% higher in r²SCAN, 142% higher in HSE06 and 137% higher in PBEsol. In every method the change of the bonds alone scatters more than that of mass. The lowest resonance is at 1.7 THz in r²SCAN, 1.6 THz in HSE06 and 1.7 THz in PBEsol.", "structure": {"host": {"cell_in_Å": {"r²SCAN": {"a": 12.276, "b": 3.047, "c": 5.822, "β": 103.8}, "HSE06": {"a": 12.285, "b": 3.042, "c": 5.807, "β": 103.736}, "PBEsol": {"a": 12.273, "b": 3.049, "c": 5.811, "β": 103.733}}, "sites_in_r²SCAN": [["Ga", "4i", 0.0907, 0.0, 0.295], ["Ga", "4i", 0.3412, 0.0, 0.1853], ["O", "4i", 0.1647, 0.0, 0.6094], ["O", "4i", 0.1733, 0.0, 0.0629], ["O", "4i", 0.4963, 0.0, 0.7561]], "starting_structure": "a measured one from the Crystallography Open Database"}, "the_guest's_place_in_r²SCAN_as_fractions_of_the_cell": [0.342, 0.0, 0.192], "nearby_atoms_in_r²SCAN_in_Å_from_the_guest_with_x_along_a_and_y_in_the_plane_of_a_and_b": [["W", 0.0, 0.0, 0.0], ["O", -0.27, -1.42, 1.16], ["O", -0.28, 1.42, 1.16], ["O", 1.9, 0.0, 0.28], ["O", -1.85, 0.0, -0.6], ["O", 0.22, -1.42, -1.42], ["O", 0.22, 1.42, -1.42], ["Ga", 0.03, 3.17, -0.09], ["Ga", 0.03, -3.17, -0.09], ["Ga", -1.77, -1.58, -2.2], ["Ga", -1.77, 1.58, -2.21], ["O", 1.14, 0.0, 3.16]]}, "notes": {"on all the methods": ["These values are for this defect alone, spread at random, with no clusters or precipitates. The higher concentrations may be far more than the crystal can dissolve.", "A charged defect comes with free carriers or with other defects that balance its charge, and their own scattering is left out, as is any heat that carriers conduct. For a shallow dopant, the free carriers can scatter more than the dopant does.", "The charge's pull on the ions is included only within the supercell. In 16 tests in r²SCAN, carrying it on to 11 Å by Coulomb's law typically raised the added resistivity by about 10% (from −4 to +21%), so it's probably a little low here, unless other charges screen that pull. The rates at the lowest frequencies typically rose by half, and at most nearly threefold, while some others fell. In 56 more tests it moved the lowest resonance by over 10% in about a tenth, and at most by a factor of two.", "Spin–orbit coupling is left out.", "In r²SCAN, the added resistivity at 1e20 per cm³ changes by 4.5% without the finest mesh of wavevectors, by relaxation times, and by 16% if the second neighbours' own force constants come from the strain alone. So the change in the bonds reaches far, and some of it probably lies beyond the atoms that were moved.", "One of the pure crystal's shear moduli can be found from its long waves in two ways, which elasticity requires to agree. As speeds of sound, they differ by 8% in r²SCAN, probably from errors in the supercell's most distant force constants. ", "The pure crystal's own force constants and scattering rates were calculated once beforehand, in 1,291 core-hours, which the runs below leave out.", "VASP prints its BRMIX warning once in a charged cell's first, rough run, since that starts from neutral atoms' density. That one is harmless."]}, "run_times": ["r²SCAN relaxation in VASP, 2 runs (90 atoms): 297 to 1,552 s each on 16 vCPUs (AMD EPYC).", "r²SCAN force constants in VASP, 5 runs (90 atoms): 1,558 to 2,243 s each on 16 vCPUs (AMD EPYC, Intel Xeon).", "the change in the force constants, and the supercell's stability, 5 runs: 2 s each on 4 vCPUs (AMD EPYC, Intel Xeon).", "r²SCAN relaxation in VASP, 3 runs (160 atoms): 804 to 2,127 s each on 32 vCPUs (AMD EPYC, Intel Xeon).", "r²SCAN force constants in VASP, 7 runs (160 atoms): 2,207 to 15,770 s each on 32 vCPUs (AMD EPYC, Intel Xeon).", "the change in the force constants, matched between the supercells, 3 runs: 1 to 2 s each on 4 vCPUs (Intel Xeon).", "the T-matrix, and the Boltzmann equation in phono3py, 3 runs: 103 to 150 s each on 16 vCPUs (AMD EPYC, Intel Xeon).", "the scattering's phase shifts, for any resonances, 3 runs: 54 to 75 s each on 16 vCPUs (AMD EPYC, Intel Xeon).", "HSE06 relaxation in VASP, 2 runs (90 atoms): 1,311 to 1,503 s each on 32 vCPUs (AMD EPYC).", "HSE06 force constants in VASP, 5 runs (90 atoms): 2,021 to 3,970 s each on 32 vCPUs (AMD EPYC, Intel Xeon).", "PBEsol relaxation in VASP (90 atoms): 739 s on 16 vCPUs (AMD EPYC).", "PBEsol force constants in VASP (90 atoms): 1,972 s on 16 vCPUs (Intel Xeon)."]}